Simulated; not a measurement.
{"formula": "AgGaS2", "space_group": "I-42d", "property": "the optical frequencies, with the atoms that move in each", "method": {"name": "lattice dynamics at Γ, starting from the crystal as relaxed in HSEsol", "program": "our DFT code", "run_in": "HSEsol", "as_run": ["Our DFT code calculated the vibrations at Γ by perturbation theory in HSEsol, for the relaxed crystal. The force constants come from a coarser k-mesh than usual, and are corrected by the change that r²SCAN shows between the two."], "in_general": "The harmonic frequencies at the zone centre of the primitive cell are calculated in the ground state's own method and magnetic order, for a metal or an insulator. They leave out the longitudinal shift, anharmonicity and the rest of the zone, so they can't show that a crystal is stable. Against 15 or more crystals' measurements, r²SCAN's and HSE06's highest frequency was typically 2 or 3% off, more if soft. Our DFT code gives the force constants, or VASP the forces on displaced atoms, from which our own scripts take them. The scripts impose the crystal's symmetry and the acoustic sum rule, and find the modes."}, "notes": ["Our DFT code calculated the vibrations at Γ by perturbation theory in HSEsol, for the relaxed crystal. The force constants come from a coarser k-mesh than usual, and are corrected by the change that r²SCAN shows between the two."], "values": {"lowest_optical_vibration_at_Γ_in_cm⁻¹": 40, "highest_vibration_at_Γ_without_the_longitudinal_shift_in_cm⁻¹": 372}, "structure": {"cell": {"a": 5.68, "c": 10.394}, "sites": [["Ag", "4a", 0, 0, 0], ["Ga", "4b", 0, 0, 0.5], ["S", "8d", 0.2873, 0.25, 0.125]], "relaxed_in": "HSEsol", "starting_structure": "a measured one from the Crystallography Open Database"}, "notes_on_the_results": {"notes": ["Optical vibrations at Γ in cm⁻¹, each with the element that has the largest share of its kinetic energy: 40 (×2, 81% Ag), 63 (92% Ag), 70 (48% Ag), 102 (×2, 45% Ga), 162 (×2, 62% Ga), 195 (75% Ga), 217 (81% S), 231 (×2, 85% S), 254 (100% S), 301 (100% S), 327 (×2, 61% S), 340 (79% S), 370 (100% S), 371 (81% S), 372 (×2, 82% S). In a polar crystal these are the transverse frequencies.", "Each element's frequency in cm⁻¹, if one of its atoms moved in every primitive cell, all in step, with the other atoms held, as a root mean square over sites and directions: Ag 91, Ga 209 and S 289. The root mean square of all the frequencies at Γ, with the three acoustic ones as zero, is 234 cm⁻¹."]}, "run_times": {"this_calculation": ["Our DFT code, HSEsol DFPT Γ-point phonons with their ground state (8 atoms, 32 k-points): 4.3 min on 16 vCPUs (Intel Xeon).", "Our DFT code, r²SCAN DFPT Γ-point phonons with their ground state (8 atoms, 32 k-points): 2.0 min on 4 vCPUs (Intel Xeon).", "Our DFT code, r²SCAN DFPT Γ-point phonons with their ground state (8 atoms, 5×5×5 k-mesh): 79 s on 16 vCPUs (AMD EPYC).", "Together these used 98 vCPU-minutes."]}}